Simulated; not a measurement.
{"formula": "Sr2MgGa3Al4", "space_group": "P-4m2", "property": "orbital make-up of the electronic states", "method": {"name": "r²SCAN, with Löwdin's projections of the states", "program": "our DFT code", "known_error": "In our tests on 61 crystals, our DFT code and VASP agreed within 0.05 eV on a centre and 1 point on a share nine times in ten, but another choice of orbitals often changes a share by 10 to 60% of itself, and typically moves a centre by 0.1 eV, or by 0.3 for an early metal's d and 0.7 for a metal's p."}, "notes": ["Our DFT code projects the states on free atoms' orbitals, made orthogonal by Löwdin's method, and our own script averages over energy, so counts and shares are approximate.", "A shell's centre is the mean energy of the middle 80% of its filled states, over all its element's atoms, and its marks are the means around their 10% and 90% points. Its count includes its share of the bonds, so a formally empty shell has one too.", "Energies are from the Fermi level, and states are counted down to −17 eV. A shell may have gaps between its marks, so its centre is a mean and needn't be a level. Weight in a distant band can pull a mark far out, and the centre too.", "Densities of states are of both spins, and are converged to about 5%, except beside narrow peaks and in dips. Those at the Fermi level are averaged over about 0.1 eV, so beside a steep edge they take in its tail.", "The rest of the states lies in shells that aren't named, such as most elements' outer s, or in no orbital, as between the atoms. Most metals' empty p shells aren't projected on, so their neighbours' counts and shares take in part of that weight.", "The empty d shell of Sr is projected on for the shares, and not for the counts.", "The d shell of Sr is wide enough to take in part of the neighbours' states, so its weight at the Fermi level can be too high."], "structure": {"cell": {"a": 4.404, "c": 11.295}, "sites": [["Sr", "2g", 0, 0.5, 0.2577], ["Mg", "1a", 0, 0, 0], ["Ga", "1b", 0.5, 0.5, 0], ["Ga", "2g", 0, 0.5, 0.6312], ["Al", "1c", 0.5, 0.5, 0.5], ["Al", "1d", 0, 0, 0.5], ["Al", "2g", 0, 0.5, 0.8581]], "relaxed_in": "r²SCAN", "starting_structure": "a calculated one from the Alexandria database"}, "values": {"filled_shells": {"Ga 4s": {"electrons_per_atom": 1.1, "centre_eV": -6.97, "lower_mark_eV": -9.1, "upper_mark_eV": -3.1}, "Ga 4p": {"electrons_per_atom": 2.7, "centre_eV": -3.05, "lower_mark_eV": -6.3, "upper_mark_eV": -0.9}, "Al 3p": {"electrons_per_atom": 2.4, "centre_eV": -3.07, "lower_mark_eV": -7.8, "upper_mark_eV": -0.8}}, "states_at_the_fermi_level_per_eV_per_atom": 0.21, "mean_states_per_eV_per_atom_in_ranges_from_the_fermi_level": {"−1.5 to 0 eV": 0.34, "−0.3 to 0 eV": 0.18, "0 to 0.3 eV": 0.27, "0 to 1.5 eV": 0.37}, "shares_at_the_fermi_level_percent": {"Al 3p": 35, "Ga 4p": 24, "Sr 4d": 21, "Ga 4s": 4, "the rest": 16}, "states_at_the_fermi_level_per_eV_per_atom_of_its_element": {"Sr 4d": 0.22, "Ga 4s": 0.026, "Ga 4p": 0.17, "Al 3p": 0.19}}, "ground_state": {"method": "r²SCAN", "program": "our DFT code", "energy_above_hull_meV_per_atom": 42, "magnetic_order": "none"}, "notes_on_the_results": {"notes": ["Within 1.5 eV of the Fermi level the density of states, per eV and atom and averaged over about 0.1 eV, is highest (0.58) at +0.75 eV. Within 1.5 eV of the Fermi level it is lowest (0.18) at −0.15 eV."]}, "run_times": {"this_property": ["Our DFT code, r²SCAN single point with density of states, 2 runs (10 atoms, 256 k-points, 1,350-point k-mesh for the density of states): 19 to 25 s each on 16 vCPUs (AMD EPYC).", "Of these, the runs added for the analysis of the shells (methods run: r²SCAN) used 5.1 vCPU-minutes.", "Of these, the runs added for the analysis of the Fermi level (methods run: r²SCAN) used 6.7 vCPU-minutes.", "A calculation may also rest on runs that weren't added for it."]}}